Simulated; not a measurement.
{"formula": "Bi12GeO20", "space_group": "I23", "property": "the elastic constants, and the bulk, shear and Young's moduli", "method": {"name": "small strains, starting from the crystal as relaxed in PBEsol", "program": "our DFT code", "run_in": "PBEsol", "as_run": ["Our DFT code strained the relaxed crystal, in PBEsol."], "in_general": "The cell is strained slightly along each independent direction, its atoms are relaxed, and the elastic constants are read from the stresses, in the ground state's own method and magnetic order. The moduli are Hill's means for a dense polycrystal at 0 K. They say how a perfect crystal gives at first, and nothing of when it yields or breaks. Our DFT code, VASP or ABINIT gives the forces and stresses, and our own scripts fit the constants to them. Outside our DFT code they also relax the atoms, and they correct VASP's stress for its cutoff."}, "notes": ["Our DFT code strained the relaxed crystal, in PBEsol."], "structure": {"cell": {"a": 10.119}, "sites": [["Bi", "24f", 0.0154, 0.1754, 0.6806], ["Ge", "2a", 0, 0, 0], ["O", "8c", 0.1015, 0.1015, 0.1015], ["O", "8c", 0.3038, 0.3038, 0.3038], ["O", "24f", 0.0108, 0.3676, 0.2474]], "relaxed_in": "PBEsol", "starting_structure": "a measured one from the Crystallography Open Database"}, "values": {"bulk_modulus_in_GPa": 61, "shear_modulus_in_GPa": 34, "Young's_modulus_in_GPa": 86}, "notes_on_the_results": {"notes": ["Elastic constants in GPa (atoms relaxed under strains of about 1%): C₁₁ = 124, C₁₂ = 28.7, C₄₄ = 26.7.", "A polycrystal, by Hill's mean: bulk modulus 60.6 GPa, shear modulus 33.8 GPa, Young's modulus 85.6 GPa, Poisson's ratio 0.26."]}, "run_times": {"this_calculation": ["Our DFT code, PBEsol relaxation in a fixed cell for the elastic constants, 2 runs (33 atoms, 32 k-points): 70 s (7 steps) and 1.9 min (9 steps) on 16 vCPUs.", "Our DFT code, PBEsol relaxation in a fixed cell for the elastic constants (33 atoms, 32 k-points, 1 step): 17 s on 4 vCPUs (AMD EPYC).", "Together these used 51 vCPU-minutes."]}}